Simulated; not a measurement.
{"conductor": "RuSi (CsCl type)", "space_group": "Pm-3m (221)", "shape": "a free-standing (100) film with both faces ending in Si", "atoms_in_the_bare_cut's_repeat": "Ru3Si4", "nominal_thickness_nm_at_r²SCAN's_lattice": 1.02, "series": ["The (100) films of RuSi (CsCl type) with both faces ending in Si", "Conductors' bare films of about 1.15 nm in thickness"], "about": "The ballistic conductance counts the channels that are open along the current, with the atoms at rest. It's the most that this perfect periodic structure could pass, with ideal contacts, and isn't a resistivity: a real line conducts far less once it's longer than a mean free path, and roughness can scatter its surface's states most.", "method": "Plane-wave PAW DFT in VASP, in r²SCAN, PBEsol, RPBE and PBEsol+SOC, at 450 eV, with the datasets Si and Ru_pv, about 15 Å of vacuum and no dipole correction. The structure is r²SCAN's, and in PBEsol and RPBE it's scaled evenly to that method's own bulk volume, without being relaxed again. PBEsol+SOC adds spin–orbit coupling to PBEsol's converged potential, without further self-consistency. The self-consistent run, which gives the work function, has a Gaussian smearing of 0.06 eV, and k-points that span 60 Å or more. In its fixed potential we took the bands and their slopes at 439 k-points in r²SCAN, on a mesh that is 2 times as fine near the Fermi level. Our own script then continued each level linearly across its cell of that mesh, found the chemical potential at 300 K, and averaged the number of open channels over the electrons' energies. The bulk's values are calculated likewise, along the same direction. The nominal thickness is that of a layer that holds the conductor's atoms at the bulk's mean volume for an atom. The excess energy is at 0 K, over as much of the bulk crystal as its atoms make, with the rest as diamond Si. That is a lower bound, as the conductor may form a richer compound before it can stand beside that element. 1 fΩ m² is 10⁻¹⁵ Ω m², and one quantum is 77.5 µS.", "structure_found_by": "It's a flat cut through the crystal. It keeps r²SCAN's bulk lattice along its plane, in the shortest repeat. PBEsol relaxed all its atoms, both as cut and from a shaken start with no symmetry. The shaken one ended no lower, to within 4 meV, so r²SCAN then relaxed the other. Longer repeats and other packings weren't searched, so it needn't be the lowest form, and a real film might reconstruct or break up. r²SCAN's relaxation has 0.1 eV of smearing, and k-points that span 40 Å or more. With those it also tried a start with parallel moments and one with mixed signs. The cell is 0.020 eV lower with moments, so it was relaxed again with them, and the other methods start from those. Each method's final run also started from larger moments, whose state is taken, with no further relaxation, if it's over 3 meV lower. Another magnetic order may be lower still.", "tests": "Our sums gave free electrons' exact conductance within 1% in one, two and three dimensions, but they can miscount at a node or a small gap, usually upwards, unless the mesh there is very fine. Several metals' bulk conductances are within about 1% of those that a second code, our DFT code, gave by another method, and CoSi's and CuAl2's within 3%. A finer mesh moved most tested bulks' by at most about 1%. In seven films, of Cu, Ru, Mo, NiAl, MoP, CoSi and NbAs, a cutoff of 600 eV, 5 Å more vacuum, denser k-points or a finer mesh for the bands moved r²SCAN's conductance by at most 1.1%, its excess energy by 0.4% and its work function by 0.03 eV (0.7%). ", "lab_check": "The conductance hasn't been checked against measurements. The work functions missed our check, on 24 clean faces of ten elements, in films of 1.5 nm or more, against Derry, Kern and Worth's recommended values (as arXiv:1902.07811 quotes them). On average r²SCAN's were 0.28 eV (5.9%) off, PBEsol's 0.20 eV (4.2%) and RPBE's 0.41 eV (8.7%), mostly too low, where our mark was 5%. Their changes between faces were 38 to 43% off, against a mark of 35%, though about 89% had the right sign.", "doubts": ["Some of these results are doubtful; see the notes after them."], "results": {"r²SCAN": {"ballistic_conductance_along": {"[010]": {"in_quanta_of_2e2_over_h_per_nm_of_width": 7.02, "per_area_of_the_cross_section_per_fOhm_m2": 0.533, "the_bulk's_per_fOhm_m2": 0.433, "over_the_bulk's": 1.23, "quanta_with_the_chemical_potential_shifted_by_eV": {"-0.2": 8.03, "-0.1": 7.38, "+0.1": 7.87, "+0.2": 8.58}, "percent_in_the_up_spin": 46, "conductivity_over_the_bulk's_if_all_states_had_one_lifetime": 0.696}, "[011]": {"in_quanta_of_2e2_over_h_per_nm_of_width": 7.03, "per_area_of_the_cross_section_per_fOhm_m2": 0.534, "the_bulk's_per_fOhm_m2": 0.431, "over_the_bulk's": 1.24, "quanta_with_the_chemical_potential_shifted_by_eV": {"-0.2": 8.05, "-0.1": 7.38, "+0.1": 7.73, "+0.2": 8.37}, "percent_in_the_up_spin": 47, "conductivity_over_the_bulk's_if_all_states_had_one_lifetime": 0.696}}, "density_of_states_at_the_chemical_potential_per_eV_and_atom_of_the_conductor": 0.307, "the_bulk's_density_of_states": 0.118, "work_function_eV": 5.14, "excess_energy_eV_per_atom": 0.35, "excess_energy_per_nominal_surface_J_m2": 2.31, "moments_in_the_atoms'_spheres_muB": {"least": 0.0, "most": 0.14, "sum": 0.6}}, "PBEsol": {"lengths_scaled_by": 0.9982, "ballistic_conductance_along": {"[010]": {"in_quanta_of_2e2_over_h_per_nm_of_width": 11.5, "per_area_of_the_cross_section_per_fOhm_m2": 0.878, "the_bulk's_per_fOhm_m2": 0.455, "over_the_bulk's": 1.93, "quanta_with_the_chemical_potential_shifted_by_eV": {"-0.2": 9.54, "-0.1": 11.2, "+0.1": 11.1, "+0.2": 10.6}, "conductivity_over_the_bulk's_if_all_states_had_one_lifetime": 0.858}, "[011]": {"in_quanta_of_2e2_over_h_per_nm_of_width": 10.7, "per_area_of_the_cross_section_per_fOhm_m2": 0.811, "the_bulk's_per_fOhm_m2": 0.451, "over_the_bulk's": 1.8, "quanta_with_the_chemical_potential_shifted_by_eV": {"-0.2": 8.87, "-0.1": 10.3, "+0.1": 10.5, "+0.2": 10.4}, "conductivity_over_the_bulk's_if_all_states_had_one_lifetime": 0.858}}, "density_of_states_at_the_chemical_potential_per_eV_and_atom_of_the_conductor": 0.648, "the_bulk's_density_of_states": 0.129, "work_function_eV": 5.18, "excess_energy_eV_per_atom": 0.333, "excess_energy_per_nominal_surface_J_m2": 2.21, "moments_in_the_atoms'_spheres_muB": "none"}, "RPBE": {"lengths_scaled_by": 1.011, "ballistic_conductance_along": {"[010]": {"in_quanta_of_2e2_over_h_per_nm_of_width": 11.3, "per_area_of_the_cross_section_per_fOhm_m2": 0.85, "the_bulk's_per_fOhm_m2": 0.444, "over_the_bulk's": 1.91, "quanta_with_the_chemical_potential_shifted_by_eV": {"-0.2": 9.64, "-0.1": 10.8, "+0.1": 11.3, "+0.2": 10.4}, "conductivity_over_the_bulk's_if_all_states_had_one_lifetime": 0.887}, "[011]": {"in_quanta_of_2e2_over_h_per_nm_of_width": 10.6, "per_area_of_the_cross_section_per_fOhm_m2": 0.798, "the_bulk's_per_fOhm_m2": 0.441, "over_the_bulk's": 1.81, "quanta_with_the_chemical_potential_shifted_by_eV": {"-0.2": 9.12, "-0.1": 10.3, "+0.1": 10.8, "+0.2": 10.1}, "conductivity_over_the_bulk's_if_all_states_had_one_lifetime": 0.887}}, "density_of_states_at_the_chemical_potential_per_eV_and_atom_of_the_conductor": 0.656, "the_bulk's_density_of_states": 0.135, "work_function_eV": 5.0, "excess_energy_eV_per_atom": 0.298, "excess_energy_per_nominal_surface_J_m2": 1.93, "moments_in_the_atoms'_spheres_muB": "none"}, "PBEsol+SOC": {"lengths_scaled_by": 0.9982, "ballistic_conductance_along": {"[010]": {"in_quanta_of_2e2_over_h_per_nm_of_width": 11.3, "per_area_of_the_cross_section_per_fOhm_m2": 0.859, "the_bulk's_per_fOhm_m2": 0.439, "over_the_bulk's": 1.96, "quanta_with_the_chemical_potential_shifted_by_eV": {"-0.2": 9.38, "-0.1": 11.0, "+0.1": 10.9, "+0.2": 10.4}, "conductivity_over_the_bulk's_if_all_states_had_one_lifetime": 0.885}, "[011]": {"in_quanta_of_2e2_over_h_per_nm_of_width": 10.4, "per_area_of_the_cross_section_per_fOhm_m2": 0.793, "the_bulk's_per_fOhm_m2": 0.431, "over_the_bulk's": 1.84, "quanta_with_the_chemical_potential_shifted_by_eV": {"-0.2": 8.84, "-0.1": 10.3, "+0.1": 10.2, "+0.2": 10.2}, "conductivity_over_the_bulk's_if_all_states_had_one_lifetime": 0.885}}, "density_of_states_at_the_chemical_potential_per_eV_and_atom_of_the_conductor": 0.645, "the_bulk's_density_of_states": 0.129}}, "agreement_on_the_conductance_per_area": {"[010]": {"range_across_methods_as_percent_of_their_mean": 44, "it_is": "above the bulk's in every method"}, "[011]": {"range_across_methods_as_percent_of_their_mean": 38, "it_is": "above the bulk's in every method"}}, "inside_the_film": {"about": "In r²SCAN. The shares of the conductance along [010] weigh each state by its projections on the atoms' spheres, which favour d orbitals.", "layers": 7, "spacings_of_the_top_layers_in_the_bulk_and_here_A": [[1.458, 1.48], [1.458, 1.439], [1.458, 1.477]], "percent_of_the_conductance_by_layer_from_the_top": [["Si", 15.9], ["Ru", 22.0], ["Si", 3.9], ["Ru", 16.5], ["Si", 3.9], ["Ru", 22.0], ["Si", 15.9]]}, "structure_in_r²SCAN": {"repeat_A": [[2.9158, 0.0, 0.0], [0.0, 2.9158, 0.0]], "currents'_directions": {"[010]": [1.0, 0.0, 0.0], "[011]": [0.707, 0.707, 0.0]}, "atoms_A": [["Si", 1.458, 1.458, 7.454], ["Ru", 2.916, 2.916, 8.934], ["Si", 1.458, 1.458, 10.373], ["Ru", 2.916, 2.916, 11.85], ["Si", 1.458, 1.458, 13.327], ["Ru", 2.916, 2.916, 14.766], ["Si", 1.458, 1.458, 16.246]], "their_moments_muB": [0.13, 0.13, 0.0, 0.04, 0.0, 0.13, 0.13]}, "notes_on_the_results": {"doubts": ["It has moments in r²SCAN, unlike the bulk in these runs. r²SCAN tends to overestimate a metal's moments, so they may be too large or spurious.", "The methods differ by over half on the largest moment, which is part of their spread."]}, "run_times": ["r²SCAN relaxation of a bulk crystal, in VASP, 4 runs (2 atoms): 12 to 34 s each on 16 vCPUs (AMD EPYC, Intel Xeon).", "r²SCAN bands of a bulk crystal, in VASP (2 atoms): 191 s on 16 vCPUs (AMD EPYC).", "PBEsol relaxation of a bulk crystal, in VASP, 4 runs (2 atoms): 5 to 14 s each on 16 vCPUs (Intel Xeon).", "PBEsol bands of a bulk crystal, in VASP (2 atoms): 105 s on 16 vCPUs (Intel Xeon).", "RPBE relaxation of a bulk crystal, in VASP, 4 runs (2 atoms): 9 to 12 s each on 16 vCPUs (AMD EPYC, Intel Xeon).", "RPBE bands of a bulk crystal, in VASP (2 atoms): 84 s on 16 vCPUs (Intel Xeon).", "PBEsol bands with spin–orbit coupling of a bulk crystal, in VASP (2 atoms): 659 s on 16 vCPUs (AMD EPYC).", "PBEsol relaxation of a film, in VASP, 2 runs (7 atoms): 45 to 219 s each on 16 vCPUs (AMD EPYC, Intel Xeon).", "r²SCAN relaxation of a film, in VASP, 2 runs (7 atoms): 175 to 442 s each on 16 vCPUs (AMD EPYC, Intel Xeon).", "r²SCAN single point of a film, in VASP, 3 runs (7 atoms): 163 to 424 s each on 16 vCPUs (AMD EPYC).", "r²SCAN bands of a film, in VASP (7 atoms): 1,869 s on 16 vCPUs (Intel Xeon).", "r²SCAN single point of a bulk crystal, in VASP, 2 runs (2 atoms): 27 to 73 s each on 16 vCPUs (AMD EPYC).", "PBEsol bands of a film, in VASP (7 atoms): 818 s on 16 vCPUs (AMD EPYC).", "PBEsol single point of a film, in VASP (7 atoms): 108 s on 16 vCPUs (Intel Xeon).", "PBEsol single point of a bulk crystal, in VASP, 2 runs (2 atoms): 9 to 26 s each on 16 vCPUs (AMD EPYC, Intel Xeon).", "RPBE bands of a film, in VASP (7 atoms): 534 s on 16 vCPUs (AMD EPYC).", "RPBE single point of a film, in VASP (7 atoms): 129 s on 16 vCPUs (AMD EPYC).", "RPBE single point of a bulk crystal, in VASP, 2 runs (2 atoms): 9 to 21 s each on 16 vCPUs (AMD EPYC).", "PBEsol bands with spin–orbit coupling of a film, in VASP (7 atoms): 1,573 s on 16 vCPUs (Intel Xeon)."]}